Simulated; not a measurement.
{"formula": "TiIr", "space_group": "Cmcm", "property": "electric field gradients and quadrupole couplings", "method": {"name": "r²SCAN", "program": "dft", "known_error": "These runs use's own PAW data, which differ from the ground state's."}, "notes": ["The gradients are for atoms at rest. Vzz is the tensor's principal value of largest size. A coupling is the size of eQVzz/h, for the isotope's tabulated quadrupole moment Q (Stone, IAEA, INDC(NDS)-0833, 2021). A site's number counts its element's sites in the structure's order.", "Spin–orbit coupling is left out, which can move the gradients at and beside Ir. In our tests it moved some heavy elements' by next to nothing, and Bi's in Bi₂Se₃ by over half."], "caution": "Some of these results are doubtful; see the notes after them.", "values": {"sites": {"Ti1": {"Vzz_1e21_V_per_m2": 1.36, "asymmetry": 0.11, "isotope": "49Ti", "quadrupole_coupling_size_MHz": 8.13, "highest_NQR_line_MHz": 1.74}, "Ti2": {"Vzz_1e21_V_per_m2": -1.88, "asymmetry": 0.64, "isotope": "49Ti", "quadrupole_coupling_size_MHz": 11.2, "highest_NQR_line_MHz": 2.3}, "Ir1": {"Vzz_1e21_V_per_m2": -6.7, "asymmetry": 0.28, "Vzz_axis": "along b", "isotope": "191Ir", "quadrupole_coupling_size_MHz": 132, "highest_NQR_line_MHz": 67.0}, "Ir2": {"Vzz_1e21_V_per_m2": -7.22, "asymmetry": 0.67, "Vzz_axis": "along c", "isotope": "191Ir", "quadrupole_coupling_size_MHz": 142, "highest_NQR_line_MHz": 76.4}}}, "structure": {"cell": {"a": 3.008, "b": 18.898, "c": 4.302}, "sites": [["Ti", "4c", 0, 0.0596, 0.25], ["Ti", "4c", 0, 0.8028, 0.25], ["Ir", "4c", 0, 0.4428, 0.25], ["Ir", "4c", 0, 0.6687, 0.25]], "relaxed_in": "r²SCAN", "starting_structure": "a guess, made by putting other elements into another crystal's structure, and relaxing or resizing it with learned potentials"}, "ground_state": {"method": "r²SCAN", "program": "dft", "energy_above_hull_meV_per_atom": 9, "magnetic_order": "none"}, "notes_on_the_results": {"notes": ["By Löwdin's projections in the DFT code, Ir1's d orbitals hold 7.99 electrons, and dxy + dx²−y² − (dxz + dyz)/2 − dz² is −0.06, with z along the axis of Vzz; Ir2's d orbitals hold 8.00 electrons, and dxy + dx²−y² − (dxz + dyz)/2 − dz² is 0.00, with z along the axis of Vzz. These counts move charge from anions to cations, so they compare only between sites with like neighbours, and to about 0.03 electron. A positive imbalance makes Vzz more positive, but uneven p orbitals, which aren't counted, often outweigh it.", "The gradient at Ir1 and Ir2 is less sure than the known error says.", "At Ti1 and Ti2, a coarser mesh of k-points may change the gradient by up to a quarter, or by 0.04 × 10²¹ V/m² where it is small.", "The remaining notes are on the crystal's structure and ground state.", "The crystal lies 9 meV per atom above another structure of this formula, one from OQMD in space group Cmmm."]}, "run_times": {"this_property": ["r²SCAN single point with electric field gradients (8 atoms, 3,600 k-points): 3.3 min on 4 vCPUs (Intel Xeon).", "r²SCAN single point with electric field gradients on a coarser k-mesh as a check (8 atoms, 1,800 k-points): 74 s on 4 vCPUs (Intel Xeon).", "r²SCAN single point (8 atoms, 720 k-points): 45 s on 4 vCPUs (Intel Xeon).", "Together these used 21 vCPU-minutes."]}}